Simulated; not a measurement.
{"material": "amorphous SiO₂/largely crystalline HfO₂ with an oxide layer of 75% Sn and 25% C", "family": "dipole layers between amorphous silica and largely crystalline hafnia", "design": {"dopant": "C", "codopant": "Sn", "share": 75}, "added_cations_1e14_per_cm2": {"C": 1.81, "Sn": 5.44}, "method": "Learned potentials made this structure. NEP89 quenched the two films, and PET-MAD relaxed them, and then, with every mass set to 25 u, melted the middle of the stack at 5000 K, held it at 3200 K for 4.5 ps, cooled it to 1400 K in 9 ps and then to 100 K, and relaxed it. r²SCAN at 500 eV (PAW, Γ point, dipole correction) then relaxed it for up to 12 steps, towards 0.12 eV/Å. Atoms tagged 0 stayed where the potentials put them, and those tagged 2 moved as one body. The undoped stacks' and crystalline oxides' values were calculated beforehand in the DFT code, with the same PAW files. A threshold shift is the vacuum step of a blank, which is the same stack with a layer of HfO₂, less this stack's. In trials with C alone, no chain of bonds joined the silica to the hafnia in 12 of 16 cells. The shift of such a cell is that of two separate faces with the oxide between them, and not of a bonded gate stack. About half of the carbon was free CO₂.", "check_against_measurements": "This method missed its check: for six elements, differences between mean shifts were 0.32 V off, where 0.25 was allowed and predicting no change gives 0.44. That supports a large change's direction, and not its size. The other quantities are unchecked. No measured shift was compared for C. No measured shift was compared for Sn.", "limits": "There is no silicon channel, gate metal or fixed charge, and the layer was put at the interface by hand. The potentials have no explicit long-range electrostatics. PET-MAD's energies favour large dipoles more than r²SCAN's do, so it probably exaggerates differences between layers. The slab's free faces can set its gap. The melt's height is fixed by an assumed volume for each oxide, which the added thickness mostly repeats.", "note": "This is one small glass. Its step scatters from glass to glass by 0.6 to 1.2 V, depending on the layer, so only the mean of many is a prediction. A state's shares are as the DFT code divides it among the atoms, and another division would give other shares.", "zero_of_the_shifts": "The blank only adds HfO₂ to HfO₂, which should shift nothing, yet its vacuum step lies 0.26 ± 0.05 V from that of the stack with no layer, for an unknown cause. So the zero of these shifts is unsure by about that much, and those from the blank were mostly more negative than the measured ones. This layer's mean shift is negative from the blank and positive from the stack with no layer, so the calculation doesn't show which way it moves a threshold.", "threshold_shift_of_all_cells_V": {"mean": -0.036, "standard_error": 0.083, "cells": 109, "mean_from_the_stack_with_no_layer": 0.243}, "r2SCAN": {"vacuum_step_hafnia_less_silica_eV": -2.19, "slab_gap_eV": 2.389, "highest_filled_state_shares": {"Si": 0.01, "O": 0.93, "Hf": 0.0, "Sn": 0.02, "C": 0.04}, "lowest_empty_state_shares": {"Si": 0.01, "O": 0.6, "Hf": 0.07, "Sn": 0.32, "C": 0.0}, "threshold_shift_V": 0.65, "largest_force_left_eV_per_angstrom": 0.343, "dopants": {"C": {"effective_coordination_number": 2.33, "oxygen_bond_angstrom": 1.212, "share_of_its_oxygens_on_Si": 0.2, "share_of_its_oxygens_on_Hf": 0.0}, "Sn": {"effective_coordination_number": 4.64, "oxygen_bond_angstrom": 2.001, "share_of_its_oxygens_on_Si": 0.23, "share_of_its_oxygens_on_Hf": 0.64}}, "Si_O_Si_bridges": 44, "oxygens_on_one_Si": 8, "O_O_bonds": 0}, "structure_from_the_learned_potentials": {"cell_angstrom": [10.5, 10.5, 30.0], "elements": "Si O Si O O O O Si Si Si O Si Si O O O O O Si O O O Si Si O O Si O O Si Si O Si O O O O O Si O O Si O O O O O Si Si O O O O Si Si O O O O O O Si Si O O O O Si O Si O O O Hf Hf O Hf Hf O Hf Hf O O O O O O O O O Hf Hf Hf O O O O O O O Hf Hf Hf Hf O O O O Hf O O O Hf O O Hf O O O O O Hf O O O O O Hf O O O O Hf O Hf Hf Hf Hf O O O O O Hf O O Sn O Sn O O O Sn Sn O C O O O C O O Sn O O Sn O O", "tags": "111110010000110110011101010101100001001110000101001011000001110010111011222111211211211111222111121211121212111112122212112122121112111112111221111111111111111111111111", "positions_angstrom": [[6.275, 6.925, 9.623], [7.625, 9.274, 11.68], [1.542, 4.176, 10.64], [3.428, 1.593, 12.085], [7.11, 0.44, 9.712], [4.228, 0.771, 6.093], [3.615, 0.023, 8.447], [0.323, 6.834, 10.145], [8.544, 1.323, 6.209], [1.654, 8.799, 6.713], [7.317, 7.693, 6.19], [6.32, 3.353, 6.245], [7.337, 5.842, 12.408], [7.248, 3.058, 10.355], [10.498, 6.438, 8.634], [6.869, 6.303, 10.959], [9.685, 7.806, 10.704], [3.289, 8.769, 6.544], [4.272, 9.977, 7.062], [6.35, 8.513, 9.599], [10.074, 1.049, 14.79], [3.525, 2.186, 18.286], [1.027, 1.058, 5.924], [5.955, 2.978, 9.316], [3.034, 5.487, 8.11], [4.865, 1.986, 9.961], [7.544, 6.204, 6.832], [9.794, 9.219, 12.919], [8.376, 9.32, 8.073], [4.832, 1.295, 11.424], [7.214, 2.88, 12.006], [3.107, 3.1, 7.219], [0.102, 6.146, 7.054], [7.594, 2.522, 5.66], [7.888, 10.376, 5.793], [8.502, 2.243, 12.789], [9.104, 5.886, 6.525], [1.35, 9.315, 8.255], [1.888, 1.394, 11.653], [9.548, 10.353, 10.237], [0.49, 5.407, 11.008], [2.081, 4.222, 7.754], [1.308, 1.248, 7.53], [0.946, 4.78, 6.747], [2.177, 1.953, 5.146], [1.263, 2.918, 11.598], [8.712, 1.345, 7.853], [6.496, 9.719, 10.614], [7.343, 9.203, 6.793], [6.665, 4.953, 6.252], [5.981, 1.908, 12.369], [1.139, 9.95, 5.666], [5.13, 10.211, 11.283], [3.956, 5.37, 9.452], [8.544, 0.18, 8.977], [5.803, 9.532, 7.185], [6.145, 2.661, 7.723], [0.892, 7.412, 6.404], [7.179, 6.339, 8.411], [6.887, 4.316, 12.648], [1.321, 3.716, 9.1], [8.928, 2.169, 14.383], [2.012, 0.276, 8.641], [4.918, 3.121, 5.408], [3.043, 4.819, 10.692], [10.025, 1.533, 5.564], [1.779, 0.78, 10.14], [9.228, 9.21, 11.423], [5.241, 4.418, 9.297], [3.613, 2.255, 5.919], [4.665, 6.786, 9.573], [1.821, 7.495, 10.377], [1.98, 9.744, 23.005], [8.986, 8.072, 24.136], [0.247, 5.636, 22.527], [0.248, 6.215, 20.494], [8.941, 2.737, 21.923], [7.154, 5.67, 18.566], [8.996, 4.646, 23.033], [3.653, 3.998, 19.225], [5.276, 7.909, 20.4], [7.237, 6.827, 24.263], [8.932, 5.902, 12.498], [7.25, 6.625, 20.554], [5.484, 1.68, 23.71], [2.234, 5.417, 18.926], [9.145, 7.448, 18.29], [5.728, 9.865, 20.121], [1.767, 3.113, 19.888], [6.007, 7.601, 18.546], [3.727, 0.345, 23.542], [7.228, 0.344, 23.554], [5.484, 8.081, 24.129], [3.601, 1.194, 21.645], [5.491, 4.652, 18.856], [8.554, 9.669, 20.11], [1.873, 0.443, 19.223], [3.739, 9.267, 24.846], [4.127, 10.008, 17.792], [8.987, 1.676, 23.726], [10.435, 0.221, 19.826], [0.297, 4.431, 19.026], [3.894, 0.459, 19.633], [3.747, 5.639, 22.526], [3.841, 6.348, 20.602], [1.986, 1.68, 23.708], [7.23, 3.758, 21.494], [1.975, 7.174, 22.329], [1.748, 1.566, 17.354], [3.801, 3.76, 21.329], [9.822, 9.197, 15.873], [7.083, 0.141, 17.79], [1.924, 2.772, 21.885], [5.497, 4.653, 23.023], [1.337, 7.66, 12.588], [0.226, 0.342, 23.553], [5.477, 7.173, 22.323], [3.736, 6.825, 24.266], [4.569, 8.103, 15.994], [0.232, 9.262, 24.854], [1.71, 7.972, 17.972], [7.213, 0.749, 19.753], [7.226, 9.265, 24.854], [9.475, 3.619, 14.828], [1.996, 4.65, 23.024], [0.237, 6.822, 24.272], [7.199, 1.245, 21.792], [7.252, 5.637, 22.525], [0.13, 3.77, 21.504], [5.504, 1.93, 19.97], [8.96, 1.809, 20.025], [5.486, 9.745, 22.994], [0.622, 9.863, 14.294], [3.446, 8.835, 20.186], [0.035, 7.468, 16.789], [9.172, 7.748, 20.259], [5.54, 2.72, 21.92], [1.983, 8.076, 24.134], [0.312, 2.998, 17.608], [4.728, 1.135, 15.312], [0.346, 1.188, 21.683], [8.99, 7.169, 22.328], [8.98, 9.74, 23.008], [2.042, 7.35, 19.983], [10.112, 0.466, 17.858], [3.423, 7.99, 11.869], [0.104, 6.263, 13.358], [6.652, 6.786, 13.531], [2.854, 8.859, 16.518], [0.454, 8.772, 20.329], [1.303, 0.432, 12.764], [2.217, 2.844, 15.896], [7.56, 7.09, 15.189], [0.688, 4.034, 15.733], [7.273, 8.946, 15.84], [2.292, 7.705, 11.645], [1.453, 8.083, 15.272], [8.808, 4.696, 19.105], [5.071, 3.408, 15.011], [4.896, 2.276, 15.156], [9.534, 6.759, 15.032], [7.196, 5.88, 16.629], [8.661, 0.174, 16.445], [1.358, 5.088, 14.183], [0.324, 5.486, 17.106], [5.819, 9.092, 17.197], [1.922, 0.05, 15.983], [7.745, 1.581, 15.369]]}, "structure_after_r2SCAN": {"cell_angstrom": [10.5, 10.5, 30.0], "elements": "Si O Si O O O O Si Si Si O Si Si O O O O O Si O O O Si Si O O Si O O Si Si O Si O O O O O Si O O Si O O O O O Si Si O O O O Si Si O O O O O O Si Si O O O O Si O Si O O O Hf Hf O Hf Hf O Hf Hf O O O O O O O O O Hf Hf Hf O O O O O O O Hf Hf Hf Hf O O O O Hf O O O Hf O O Hf O O O O O Hf O O O O O Hf O O O O Hf O Hf Hf Hf Hf O O O O O Hf O O Sn O Sn O O O Sn Sn O C O O O C O O Sn O O Sn O O", "tags": "111110010000110110011101010101100001001110000101001011000001110010111011222111211211211111222111121211121212111112122212112122121112111112111221111111111111111111111111", "positions_angstrom": [[6.282, 6.987, 9.6], [7.675, 9.319, 11.702], [1.526, 4.252, 10.635], [3.331, 1.468, 12.12], [7.142, 0.484, 9.739], [4.228, 0.771, 6.093], [3.615, 0.023, 8.447], [0.341, 6.819, 10.138], [8.544, 1.323, 6.209], [1.654, 8.799, 6.713], [7.317, 7.693, 6.19], [6.32, 3.353, 6.245], [7.283, 6.057, 12.431], [7.141, 3.148, 10.357], [10.498, 6.438, 8.634], [6.934, 6.406, 10.921], [9.718, 7.808, 10.725], [3.289, 8.769, 6.544], [4.272, 9.977, 7.062], [6.334, 8.583, 9.627], [9.803, 1.549, 14.791], [2.995, 2.666, 18.212], [1.027, 1.058, 5.924], [5.878, 2.995, 9.299], [3.034, 5.487, 8.11], [4.805, 1.992, 9.978], [7.544, 6.204, 6.832], [9.823, 9.1, 12.947], [8.376, 9.32, 8.073], [4.775, 1.354, 11.47], [7.044, 3.112, 11.994], [3.107, 3.1, 7.219], [0.102, 6.146, 7.054], [7.594, 2.522, 5.66], [7.888, 10.376, 5.793], [8.35, 2.52, 12.768], [9.104, 5.886, 6.525], [1.35, 9.315, 8.255], [1.804, 1.454, 11.612], [9.573, 10.355, 10.23], [0.441, 5.421, 10.973], [2.081, 4.222, 7.754], [1.308, 1.248, 7.53], [0.946, 4.78, 6.747], [2.177, 1.953, 5.146], [1.29, 2.996, 11.598], [8.712, 1.345, 7.853], [6.522, 9.777, 10.65], [7.343, 9.203, 6.793], [6.665, 4.953, 6.252], [5.802, 2.166, 12.412], [1.139, 9.95, 5.666], [5.24, 10.313, 11.418], [3.937, 5.42, 9.452], [8.544, 0.18, 8.977], [5.803, 9.532, 7.185], [6.145, 2.661, 7.723], [0.892, 7.412, 6.404], [7.179, 6.339, 8.411], [6.756, 4.547, 12.654], [1.347, 3.724, 9.109], [8.618, 2.599, 14.376], [2.012, 0.276, 8.641], [4.918, 3.121, 5.408], [3.024, 4.908, 10.704], [10.025, 1.533, 5.564], [1.735, 0.8, 10.126], [9.256, 9.211, 11.388], [5.177, 4.428, 9.265], [3.613, 2.255, 5.919], [4.678, 6.82, 9.557], [1.819, 7.522, 10.297], [1.445, 10.351, 22.956], [8.451, 8.68, 24.086], [-0.288, 6.243, 22.477], [-0.293, 6.818, 20.455], [8.405, 3.337, 21.86], [6.618, 6.208, 18.554], [8.461, 5.254, 22.983], [3.133, 4.478, 19.179], [4.754, 8.495, 20.35], [6.702, 7.435, 24.214], [8.856, 6.157, 12.675], [6.719, 7.208, 20.518], [4.949, 2.288, 23.66], [1.713, 5.908, 18.986], [8.586, 8.029, 18.256], [5.212, 10.448, 20.107], [1.267, 3.559, 19.866], [5.508, 8.163, 18.51], [3.192, 0.952, 23.493], [6.693, 0.952, 23.504], [4.949, 8.688, 24.079], [3.068, 1.774, 21.595], [4.94, 5.224, 18.866], [8.028, 10.264, 20.074], [1.346, 0.953, 19.176], [3.204, 9.874, 24.796], [3.647, 10.453, 17.783], [8.452, 2.284, 23.676], [9.925, 0.801, 19.801], [-0.228, 4.929, 19.058], [3.354, 0.994, 19.595], [3.212, 6.247, 22.476], [3.319, 6.961, 20.574], [1.451, 2.288, 23.658], [6.694, 4.362, 21.451], [1.44, 7.781, 22.279], [1.214, 2.067, 17.293], [3.264, 4.355, 21.298], [9.394, 9.706, 15.838], [6.584, 0.642, 17.739], [1.401, 3.364, 21.85], [4.962, 5.26, 22.973], [1.524, 7.75, 12.534], [-0.309, 0.95, 23.503], [4.942, 7.78, 22.273], [3.201, 7.433, 24.216], [4.107, 8.55, 15.936], [-0.303, 9.87, 24.804], [1.224, 8.475, 17.96], [6.68, 1.326, 19.703], [6.691, 9.873, 24.804], [8.989, 4.064, 14.901], [1.461, 5.258, 22.974], [-0.298, 7.429, 24.223], [6.67, 1.85, 21.736], [6.717, 6.244, 22.476], [-0.396, 4.381, 21.42], [4.961, 2.525, 19.917], [8.425, 2.404, 19.964], [4.951, 10.353, 22.944], [0.301, 10.378, 14.368], [2.915, 9.42, 20.179], [-0.493, 7.959, 16.823], [8.634, 8.344, 20.221], [5.008, 3.322, 21.868], [1.448, 8.683, 24.084], [-0.183, 3.522, 17.632], [4.607, 1.108, 15.308], [-0.203, 1.79, 21.643], [8.454, 7.777, 22.278], [8.445, 10.347, 22.958], [1.518, 7.918, 19.974], [9.614, 0.982, 17.817], [3.45, 8.287, 11.616], [-0.118, 7.068, 13.476], [6.426, 7.043, 13.418], [2.41, 9.268, 16.519], [-0.083, 9.356, 20.289], [0.991, 0.623, 12.697], [1.661, 3.329, 15.86], [7.102, 7.49, 15.146], [0.178, 4.599, 15.751], [6.829, 9.366, 15.802], [2.339, 7.869, 11.515], [0.992, 8.521, 15.238], [8.284, 5.27, 19.098], [4.803, 3.42, 15.235], [4.717, 2.272, 15.264], [9.072, 7.24, 15.127], [6.639, 6.356, 16.615], [8.175, 0.592, 16.443], [0.944, 5.736, 14.373], [-0.18, 6.011, 17.186], [5.338, 9.595, 17.103], [1.558, 0.491, 15.959], [7.392, 1.951, 15.268]]}, "run_times": ["melt and quench of 2 cells with the learned potential PET-MAD, 64 runs (168 atoms): 2,251 to 5,944 s each on 4 vCPUs (AMD EPYC, Intel Xeon).", "r²SCAN relaxation, 119 runs (168 atoms): 182 to 920 s each on 16 vCPUs (AMD EPYC, Intel Xeon).", "HSE06 single point, 4 runs (168 atoms): 528 to 928 s each on 16 vCPUs (AMD EPYC, Intel Xeon)."]}